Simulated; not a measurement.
{"formula": "Y2GeSe", "space_group": "R-3m", "property": "relaxed structure and formation energy", "method": {"name": "r²SCAN+rVV10", "program": "dft"}, "notes": ["A learned potential took the relaxation's first steps, and DFT finished it. No distortion of lower symmetry was looked for, except any that an order of spins or orbitals brings, so the crystal may be unstable against one.", "The hull is built from a list of measured and predicted phases of these elements, in the same method. Most of those were relaxed by a learned potential and then loosely by DFT, which in a few left the potential's cell as it was.", "In our tests the cohesive energies of 22 transition metals missed by 0.4 eV per atom on average, and a compound carries its elements' errors in proportion.", "The states at the Fermi level are averaged over about 0.1 eV.", "The formation energy is relative to hcp Y (ferromagnetic in r²SCAN+rVV10, unlike the real metal; the moments lower that metal by about 40 meV per Y atom), diamond Ge and trigonal Se."], "values": {"formation_energy_eV_per_atom": -1.644, "energy_above_hull_meV_per_atom": 19, "cohesive_energy_eV_per_atom": 5.51, "band_gap_eV": 0.0, "states_at_fermi_level_per_eV_per_atom": 0.13, "unenhanced_sommerfeld_coefficient_mJ_per_K2_per_mol_of_atoms": 0.32, "density_g_per_cm3": 5.51, "volume_Å3_per_atom": 24.8, "magnetic_order": "none", "dimensions_of_bonding": 3, "is_polar": false, "nearest_neighbours_Å": {"Y–Ge": 2.86, "Y–Se": 2.97}, "neighbours": {"Y": "3 Ge at 2.86 Å and 3 Se at 2.97 Å", "Ge": "6 Y at 2.86 Å [octahedron]", "Se": "6 Y at 2.97 Å [SeY₆ octahedron]"}, "shortest_distances_of_other_pairs_Å": {"Y–Y": 3.98}, "lowest_mixture_of_other_formulas": [{"formula": "Y3GeSe2", "space_group": "Immm", "share_of_atoms": 0.75, "formation_energy_eV_per_atom": -1.843, "structure_is_from": "OQMD"}, {"formula": "YGe", "space_group": "Cmcm", "share_of_atoms": 0.25, "formation_energy_eV_per_atom": -1.006, "structure_is_from": "the Materials Project"}], "energy_above_that_mixture_meV_per_atom": -10}, "structure": {"cell": {"a": 4.113, "c": 20.314}, "sites": [["Y", "6c", 0, 0, 0.2547], ["Ge", "3a", 0, 0, 0], ["Se", "3b", 0, 0, 0.5]], "relaxed_in": "r²SCAN+rVV10", "before_relaxation": {"source": "a calculated one from the Alexandria database", "space_group": "R-3m", "cell": {"a": 4.134, "c": 20.42}, "sites": [["Y", "6c", 0, 0, 0.2543], ["Ge", "3a", 0, 0, 0], ["Se", "3b", 0, 0, 0.5]]}}, "notes_on_the_results": {"notes": ["Through its 3 Se, Y shares edges with 3 Y, and corners with 9 Y (Y–Se–Y 88 to 180°). That count leaves out Ge.", "The crystal lies 19 meV per atom above another structure of this formula, one built by analogy with a form of Y₂GeS, in space group I4_1/amd. That structure has a formation energy of −1.663 eV per atom and 24.6 Å³ per atom, and is listed with 8 atoms in its primitive cell. On its own mesh of k-points, that structure's gap is zero in r²SCAN+rVV10.", "The relaxed crystal is itself among the listed phases, one from Alexandria.", "No lower state came from starting with parallel spins.", "Its electrons could fill whole bands, but these overlap the next by at least 0.74 eV."], "on_the_method": {"known_error": "On compounds with a large volume per atom in our tests, it missed measured formation enthalpies by 0.06 eV per atom and volumes by 1.7% on average. Its competing phases and elements may have used any of our builds. Put on one zero, their energies agreed within 0.13 meV per atom in nine of ten, but about one magnetic run in fifty ended in another state."}}, "run_times": {"relaxation_and_ground_state": ["The learned potential PET-MAD, first guess at the structure, which DFT may not use (4 atoms): 14 s on 4 vCPUs (AMD EPYC).", "r²SCAN+rVV10 single point, 4 runs (4 atoms): from 5 s (392 k-points, light settings) to 7 s (392 k-points, spin-polarised, light settings) on 4 vCPUs (AMD EPYC), summing to 26 s.", "r²SCAN+rVV10 relaxation (4 atoms, 392 k-points, 5 steps): 12 s on 4 vCPUs (AMD EPYC).", "r²SCAN+rVV10 relaxation (4 atoms, 2,048 k-points, 5 steps): 12 s on 16 vCPUs (AMD EPYC).", "r²SCAN+rVV10 single point with band energies (4 atoms, 500 k-points, bands at 213 k-points): 12 s on 4 vCPUs (AMD EPYC).", "Together these used 7.5 vCPU-minutes."]}}